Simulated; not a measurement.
{"material": "amorphous Hf₀.₆Dy₀.₄O₁.₈ on 4H-SiC", "family": "amorphous insulators on GaN and silicon carbide", "design": {"channel": "4H-SiC", "host": "Hf", "guest": "Dy", "share": 0.4, "nitrogen": 0}, "what": "one periodic stack of amorphous Hf₀.₆Dy₀.₄O₁.₈ and 4H-SiC(0001), with two interfaces", "formula": "Dy14Hf21C120H24O75Si120", "method": "Quenched from the melt with the learned potential PET-MAD, and partly relaxed in r²SCAN (our DFT code) with the channel's inner planes held. The barriers use this stack's line-up, HSE06 edges for the channel, and dielectric-dependent PBE0 edges for the vibrating glass. The channel is two mirrored halves, whose backs are capped with hydrogen and face each other across a gap.", "check_against_measurements": {"summary": "Barriers for holes were compared with 18 photoemission values from three groups, mostly of simple oxides on GaN. A change of insulator within one group's values was 0.63 eV off, against 1.03 eV for predicting no change, but among the metal oxides alone it was hardly better than predicting no change. Barriers for electrons failed the same check (1.6 eV off, no better than no change), and oxynitrides, the interface's own dipole and the other properties are unchecked.", "properties": {"barrier for holes": {"bar": "missed, with an error in a change of 0.63 eV, where 0.5 was allowed and predicting no change gives 1.03", "least_change_taken_as_resolved": "0.65 eV"}}, "failed": {"barrier for electrons": "an error in a change of 1.63 eV, against a bar of 0.50 and 1.60 for predicting no change"}}, "known_limit": "Against 12 measured cases on GaN and SiC, ten of this method's conduction edges were within about 0.8 eV, as often high as low. MgO's was about 3 eV too low, and that of an oxide of Al and Ti 1.5 eV too high. So a change in the barrier for electrons between insulators was no better than predicting none. Where our DFT code holds a lanthanide's 4f shell in the core, it uses pslibrary's PAW files with an added f projector. That projector was set by agreement with VASP, so a repeat in VASP isn't wholly independent.", "caveats": ["The learned potential treated Dy as Y. DFT has Dy with its 4f shell in the core, so the edges leave out any 4f levels.", "By our own rule, a cell is partly crystallised if its cations' strongest Bragg peak is over half a perfect crystal's. Glassy ones have 0.15 to 0.4 of it, and some lie between.", "The hybrid's gaps of these glasses can miss those of real films by about 2 eV either way. Silica's is 9.9 eV against a measured 8.9 (Afanas'ev and Stesmans, 2000), and MgO's barriers on GaN are 2.3 eV for holes and 0.1 for electrons, against a measured 1.2 and 2.8 (Supardan and colleagues, 2019)."], "against_photoemission": "This very pair wasn't compared. In the check's HfO₂ on 4H-SiC, the insulator's conduction edge over the channel's valence edge is 0.23 eV above one group's measured value, and the barrier for holes is 0.57 eV above one group's measured value. This design may miss by another amount.", "quench_ps": 13.8, "partly_crystallised": false, "strongest_bragg_peak_of_the_cations": 0.397, "barriers_ev": {"electrons": 0.622, "holes": 2.34}, "r2scan_gap_at_one_k_point_ev": 2.929, "largest_force_left_ev_angstrom": 0.024, "structure_from_learned_potential": {"lattice_angstrom": [[9.228, 5.328, 0.0], [-9.228, 5.328, 0.0], [0.0, 0.0, 44.363]], "sites_fractional": [["Si", 0.9997, 0.506, 0.6186], ["Si", 0.1668, 0.8434, 0.6174], ["Si", 0.9935, 0.0027, 0.6174], ["Si", 0.1667, 0.3368, 0.6163], ["Si", 0.3319, 0.6674, 0.6174], ["Si", 0.3302, 0.1733, 0.6184], ["Si", 0.5067, 0.5077, 0.6184], ["Si", 0.6608, 0.8393, 0.6191], ["Si", 0.4969, 0.0046, 0.6183], ["Si", 0.6639, 0.336, 0.6182], ["Si", 0.8358, 0.6715, 0.619], ["Si", 0.8247, 0.1691, 0.6184], ["C", 0.1659, 0.6721, 0.6044], ["C", 0.3332, 0.0071, 0.604], ["C", 0.1629, 0.1684, 0.6032], ["C", 0.3357, 0.5033, 0.6034], ["C", 0.4958, 0.837, 0.6039], ["C", 0.4989, 0.3375, 0.6041], ["C", 0.6705, 0.6753, 0.6047], ["C", 0.8278, 0.0038, 0.6042], ["C", 0.6618, 0.1691, 0.6033], ["C", 0.8323, 0.5032, 0.6045], ["C", 0.9984, 0.8372, 0.6034], ["C", 0.9969, 0.3367, 0.6046], ["Si", 0.1664, 0.6675, 0.5613], ["Si", 0.3336, 0.0014, 0.5612], ["Si", 0.1661, 0.1667, 0.5609], ["Si", 0.3342, 0.5006, 0.561], ["Si", 0.4995, 0.8341, 0.5612], ["Si", 0.4996, 0.3339, 0.5614], ["Si", 0.6677, 0.6685, 0.5616], ["Si", 0.8321, 0.0005, 0.5613], ["Si", 0.6656, 0.1667, 0.561], ["Si", 0.8331, 0.5006, 0.5614], ["Si", 0.9993, 0.8337, 0.561], ["Si", 0.999, 0.3338, 0.5614], ["C", 0.1667, 0.5, 0.5469], ["C", 0.3333, 0.8333, 0.5469], ["C", 0.1667, 1.0, 0.5469], ["C", 0.3333, 0.3333, 0.5469], ["C", 0.5, 0.6667, 0.5469], ["C", 0.5, 0.1667, 0.5469], ["C", 0.6667, 0.5, 0.5469], ["C", 0.8333, 0.8333, 0.5469], ["C", 0.6667, 1.0, 0.5469], ["C", 0.8333, 0.3333, 0.5469], ["C", 0.0, 0.6667, 0.5469], ["C", 0.0, 0.1667, 0.5469], ["Si", 0.1667, 0.5, 0.5042], ["Si", 0.3333, 0.8333, 0.5042], ["Si", 0.1667, 1.0, 0.5042], ["Si", 0.3333, 0.3333, 0.5042], ["Si", 0.5, 0.6667, 0.5042], ["Si", 0.5, 0.1667, 0.5042], ["Si", 0.6667, 0.5, 0.5042], ["Si", 0.8333, 0.8333, 0.5042], ["Si", 0.6667, 1.0, 0.5042], ["Si", 0.8333, 0.3333, 0.5042], ["Si", 0.0, 0.6667, 0.5042], ["Si", 0.0, 0.1667, 0.5042], ["C", 0.1667, 0.6667, 0.49], ["C", 0.3333, 0.0, 0.49], ["C", 0.1667, 0.1667, 0.49], ["C", 0.3333, 0.5, 0.49], ["C", 0.5, 0.8333, 0.49], ["C", 0.5, 0.3333, 0.49], ["C", 0.6667, 0.6667, 0.49], ["C", 0.8333, 0.0, 0.49], ["C", 0.6667, 0.1667, 0.49], ["C", 0.8333, 0.5, 0.49], ["C", 0.0, 0.8333, 0.49], ["C", 0.0, 0.3333, 0.49], ["Si", 0.1667, 0.6667, 0.4474], ["Si", 0.3333, 0.0, 0.4474], ["Si", 0.1667, 0.1667, 0.4474], ["Si", 0.3333, 0.5, 0.4474], ["Si", 0.5, 0.8333, 0.4474], ["Si", 0.5, 0.3333, 0.4474], ["Si", 0.6667, 0.6667, 0.4474], ["Si", 0.8333, 0.0, 0.4474], ["Si", 0.6667, 0.1667, 0.4474], ["Si", 0.8333, 0.5, 0.4474], ["Si", 0.0, 0.8333, 0.4474], ["Si", 0.0, 0.3333, 0.4474], ["C", 1.0, 0.5, 0.4334], ["C", 0.1667, 0.8333, 0.4334], ["C", 0.0, 0.0, 0.4334], ["C", 0.1667, 0.3333, 0.4334], ["C", 0.3333, 0.6667, 0.4334], ["C", 0.3333, 0.1667, 0.4334], ["C", 0.5, 0.5, 0.4334], ["C", 0.6667, 0.8333, 0.4334], ["C", 0.5, 1.0, 0.4334], ["C", 0.6667, 0.3333, 0.4334], ["C", 0.8333, 0.6667, 0.4334], ["C", 0.8333, 0.1667, 0.4334], ["Si", 1.0, 0.5, 0.3907], ["Si", 0.1667, 0.8333, 0.3907], ["Si", 0.0, 0.0, 0.3907], ["Si", 0.1667, 0.3333, 0.3907], ["Si", 0.3333, 0.6667, 0.3907], ["Si", 0.3333, 0.1667, 0.3907], ["Si", 0.5, 0.5, 0.3907], ["Si", 0.6667, 0.8333, 0.3907], ["Si", 0.5, 1.0, 0.3907], ["Si", 0.6667, 0.3333, 0.3907], ["Si", 0.8333, 0.6667, 0.3907], ["Si", 0.8333, 0.1667, 0.3907], ["C", 0.1667, 0.6667, 0.3765], ["C", 0.3333, 0.0, 0.3765], ["C", 0.1667, 0.1667, 0.3765], ["C", 0.3333, 0.5, 0.3765], ["C", 0.5, 0.8333, 0.3765], ["C", 0.5, 0.3333, 0.3765], ["C", 0.6667, 0.6667, 0.3765], ["C", 0.8333, 0.0, 0.3765], ["C", 0.6667, 0.1667, 0.3765], ["C", 0.8333, 0.5, 0.3765], ["C", 0.0, 0.8333, 0.3765], ["C", 0.0, 0.3333, 0.3765], ["H", 0.1667, 0.6667, 0.3524], ["H", 0.3333, 0.0, 0.3524], ["H", 0.1667, 0.1667, 0.3524], ["H", 0.3333, 0.5, 0.3524], ["H", 0.5, 0.8333, 0.3524], ["H", 0.5, 0.3333, 0.3524], ["H", 0.6667, 0.6667, 0.3524], ["H", 0.8333, 0.0, 0.3524], ["H", 0.6667, 0.1667, 0.3524], ["H", 0.8333, 0.5, 0.3524], ["H", 0.0, 0.8333, 0.3524], ["H", 0.0, 0.3333, 0.3524], ["Si", 0.0014, 0.4965, 0.9978], ["Si", 0.1653, 0.8324, 0.001], ["Si", 0.0037, 0.0003, 0.9999], ["Si", 0.1675, 0.3298, 0.9997], ["Si", 0.3385, 0.6747, 0.9998], ["Si", 0.3343, 0.1641, 0.9995], ["Si", 0.5015, 0.4992, 0.9997], ["Si", 0.6706, 0.8315, 0.0005], ["Si", 0.5039, 0.9996, 0.0005], ["Si", 0.6716, 0.3316, 0.9994], ["Si", 0.8364, 0.6663, 0.9998], ["Si", 0.8318, 0.1604, 0.9989], ["C", 0.1667, 0.6656, 0.0133], ["C", 0.3352, 0.9982, 0.0139], ["C", 0.1697, 0.1661, 0.0143], ["C", 0.3342, 0.5013, 0.0129], ["C", 0.5053, 0.8355, 0.0148], ["C", 0.5021, 0.3319, 0.013], ["C", 0.6686, 0.6641, 0.0139], ["C", 0.8364, 0.9982, 0.014], ["C", 0.6684, 0.1654, 0.0141], ["C", 0.8365, 0.4998, 0.0135], ["C", 0.0, 0.8327, 0.0143], ["C", 0.0002, 0.3297, 0.013], ["Si", 0.1662, 0.666, 0.0564], ["Si", 0.3338, 0.9998, 0.0567], ["Si", 0.1671, 0.1667, 0.0567], ["Si", 0.3333, 0.5002, 0.0562], ["Si", 0.501, 0.8339, 0.057], ["Si", 0.5004, 0.3331, 0.0562], ["Si", 0.667, 0.666, 0.0567], ["Si", 0.8341, 0.0001, 0.0566], ["Si", 0.6671, 0.1665, 0.0567], ["Si", 0.834, 0.5, 0.0563], ["Si", 0.9997, 0.8331, 0.0569], ["Si", 0.9998, 0.3327, 0.0561], ["C", 0.1667, 0.5, 0.0708], ["C", 0.3333, 0.8333, 0.0708], ["C", 0.1667, 1.0, 0.0708], ["C", 0.3333, 0.3333, 0.0708], ["C", 0.5, 0.6667, 0.0708], ["C", 0.5, 0.1667, 0.0708], ["C", 0.6667, 0.5, 0.0708], ["C", 0.8333, 0.8333, 0.0708], ["C", 0.6667, 1.0, 0.0708], ["C", 0.8333, 0.3333, 0.0708], ["C", 0.0, 0.6667, 0.0708], ["C", 0.0, 0.1667, 0.0708], ["Si", 0.1667, 0.5, 0.1135], ["Si", 0.3333, 0.8333, 0.1135], ["Si", 0.1667, 1.0, 0.1135], ["Si", 0.3333, 0.3333, 0.1135], ["Si", 0.5, 0.6667, 0.1135], ["Si", 0.5, 0.1667, 0.1135], ["Si", 0.6667, 0.5, 0.1135], ["Si", 0.8333, 0.8333, 0.1135], ["Si", 0.6667, 1.0, 0.1135], ["Si", 0.8333, 0.3333, 0.1135], ["Si", 0.0, 0.6667, 0.1135], ["Si", 0.0, 0.1667, 0.1135], ["C", 0.1667, 0.6667, 0.1277], ["C", 0.3333, 0.0, 0.1277], ["C", 0.1667, 0.1667, 0.1277], ["C", 0.3333, 0.5, 0.1277], ["C", 0.5, 0.8333, 0.1277], ["C", 0.5, 0.3333, 0.1277], ["C", 0.6667, 0.6667, 0.1277], ["C", 0.8333, 0.0, 0.1277], ["C", 0.6667, 0.1667, 0.1277], ["C", 0.8333, 0.5, 0.1277], ["C", 0.0, 0.8333, 0.1277], ["C", 0.0, 0.3333, 0.1277], ["Si", 0.1667, 0.6667, 0.1703], ["Si", 0.3333, 0.0, 0.1703], ["Si", 0.1667, 0.1667, 0.1703], ["Si", 0.3333, 0.5, 0.1703], ["Si", 0.5, 0.8333, 0.1703], ["Si", 0.5, 0.3333, 0.1703], ["Si", 0.6667, 0.6667, 0.1703], ["Si", 0.8333, 0.0, 0.1703], ["Si", 0.6667, 0.1667, 0.1703], ["Si", 0.8333, 0.5, 0.1703], ["Si", 0.0, 0.8333, 0.1703], ["Si", 0.0, 0.3333, 0.1703], ["C", 1.0, 0.5, 0.1843], ["C", 0.1667, 0.8333, 0.1843], ["C", 0.0, 0.0, 0.1843], ["C", 0.1667, 0.3333, 0.1843], ["C", 0.3333, 0.6667, 0.1843], ["C", 0.3333, 0.1667, 0.1843], ["C", 0.5, 0.5, 0.1843], ["C", 0.6667, 0.8333, 0.1843], ["C", 0.5, 1.0, 0.1843], ["C", 0.6667, 0.3333, 0.1843], ["C", 0.8333, 0.6667, 0.1843], ["C", 0.8333, 0.1667, 0.1843], ["Si", 1.0, 0.5, 0.227], ["Si", 0.1667, 0.8333, 0.227], ["Si", 0.0, 0.0, 0.227], ["Si", 0.1667, 0.3333, 0.227], ["Si", 0.3333, 0.6667, 0.227], ["Si", 0.3333, 0.1667, 0.227], ["Si", 0.5, 0.5, 0.227], ["Si", 0.6667, 0.8333, 0.227], ["Si", 0.5, 1.0, 0.227], ["Si", 0.6667, 0.3333, 0.227], ["Si", 0.8333, 0.6667, 0.227], ["Si", 0.8333, 0.1667, 0.227], ["C", 0.1667, 0.6667, 0.2412], ["C", 0.3333, 0.0, 0.2412], ["C", 0.1667, 0.1667, 0.2412], ["C", 0.3333, 0.5, 0.2412], ["C", 0.5, 0.8333, 0.2412], ["C", 0.5, 0.3333, 0.2412], ["C", 0.6667, 0.6667, 0.2412], ["C", 0.8333, 0.0, 0.2412], ["C", 0.6667, 0.1667, 0.2412], ["C", 0.8333, 0.5, 0.2412], ["C", 0.0, 0.8333, 0.2412], ["C", 0.0, 0.3333, 0.2412], ["H", 0.1667, 0.6667, 0.2654], ["H", 0.3333, 0.0, 0.2654], ["H", 0.1667, 0.1667, 0.2654], ["H", 0.3333, 0.5, 0.2654], ["H", 0.5, 0.8333, 0.2654], ["H", 0.5, 0.3333, 0.2654], ["H", 0.6667, 0.6667, 0.2654], ["H", 0.8333, 0.0, 0.2654], ["H", 0.6667, 0.1667, 0.2654], ["H", 0.8333, 0.5, 0.2654], ["H", 0.0, 0.8333, 0.2654], ["H", 0.0, 0.3333, 0.2654], ["O", 0.553, 0.6833, 0.8015], ["O", 0.567, 0.4369, 0.7728], ["Dy", 0.8881, 0.2835, 0.8032], ["Hf", 0.1753, 0.6482, 0.7446], ["O", 0.2248, 0.7588, 0.842], ["Dy", 0.3977, 0.2501, 0.8775], ["O", 0.1743, 0.3205, 0.9621], ["Hf", 0.1499, 0.329, 0.7487], ["O", 0.2653, 0.0868, 0.9098], ["O", 0.4321, 0.3578, 0.8328], ["O", 0.7628, 0.3713, 0.7805], ["Hf", 0.7435, 0.0653, 0.7412], ["O", 0.1313, 0.9629, 0.8162], ["O", 0.8069, 0.1739, 0.6552], ["O", 0.2822, 0.3453, 0.9032], ["O", 0.3316, 0.567, 0.8551], ["O", 0.497, 0.0057, 0.6564], ["O", 0.5902, 0.2932, 0.7209], ["O", 0.6426, 0.8433, 0.6561], ["Hf", 0.5838, 0.3249, 0.8085], ["O", 0.1074, 0.1642, 0.859], ["O", 0.8419, 0.6706, 0.962], ["O", 0.0818, 0.4738, 0.773], ["O", 0.0974, 0.1881, 0.7075], ["O", 0.815, 0.1445, 0.9624], ["Dy", 0.9955, 0.3196, 0.6824], ["O", 0.6668, 0.2818, 0.8998], ["Dy", 0.9846, 0.9405, 0.7512], ["Dy", 0.2747, 0.5978, 0.8072], ["Hf", 0.7855, 0.4469, 0.8707], ["O", 0.8119, 0.0901, 0.8401], ["O", 0.3247, 0.1481, 0.9624], ["O", 0.853, 0.6752, 0.6567], ["Dy", 0.5591, 0.605, 0.853], ["O", 0.9973, 0.485, 0.9613], ["O", 0.8094, 0.2385, 0.7132], ["O", 0.4545, 0.9462, 0.904], ["Hf", 0.1504, 0.0575, 0.684], ["Hf", 0.6821, 0.9022, 0.8134], ["O", 0.1638, 0.4691, 0.7155], ["O", 0.1707, 0.3428, 0.6531], ["O", 0.2884, 0.0686, 0.7167], ["Hf", 0.1309, 0.3793, 0.8732], ["O", 0.2352, 0.7892, 0.7807], ["Dy", 0.6183, 0.0856, 0.8661], ["Dy", 0.8745, 0.3111, 0.9295], ["O", 0.4251, 0.0947, 0.8467], ["O", 0.4231, 0.1453, 0.7867], ["Hf", 0.3281, 0.9755, 0.9353], ["O", 0.3346, 0.6613, 0.6546], ["Dy", 0.9077, 0.7665, 0.8168], ["Hf", 0.9978, 0.7783, 0.9277], ["Hf", 0.4016, 0.224, 0.7445], ["O", 0.9989, 0.8514, 0.7045], ["Hf", 0.78, 0.5163, 0.7484], ["Hf", 0.9022, 0.0231, 0.8752], ["Dy", 0.2075, 0.2208, 0.8129], ["O", 0.6666, 0.0359, 0.7837], ["Hf", 0.4436, 0.8221, 0.6858], ["O", 0.563, 0.9964, 0.7135], ["Dy", 0.3353, 0.5288, 0.9351], ["O", 0.0173, 0.005, 0.963], ["O", 0.9426, 0.3957, 0.8766], ["O", 0.1008, 0.3673, 0.827], ["O", 0.672, 0.8297, 0.9638], ["O", 0.3721, 0.3937, 0.7296], ["O", 0.5264, 0.5209, 0.6549], ["O", 0.005, 0.212, 0.9074], ["O", 0.2403, 0.758, 0.7037], ["O", 0.7142, 0.2869, 0.8368], ["O", 0.3546, 0.7003, 0.9635], ["Dy", 0.3532, 0.4739, 0.6842], ["O", 0.6827, 0.3322, 0.9625], ["O", 0.6602, 0.3276, 0.6549], ["O", 0.8673, 0.5996, 0.9049], ["O", 0.3642, 0.6638, 0.7572], ["O", 0.7782, 0.8273, 0.851], ["O", 0.9105, 0.7001, 0.7708], ["O", 0.1947, 0.5538, 0.9024], ["O", 0.1647, 0.8587, 0.6545], ["O", 0.7423, 0.5457, 0.8346], ["O", 0.9595, 0.5724, 0.7214], ["O", 0.5016, 0.9954, 0.9623], ["O", 0.303, 0.4233, 0.7831], ["Hf", 0.1379, 0.1556, 0.9311], ["Hf", 0.6329, 0.1887, 0.6872], ["O", 0.8544, 0.9086, 0.7923], ["O", 0.3154, 0.174, 0.6553], ["O", 0.4946, 0.7219, 0.9062], ["O", 0.5864, 0.4688, 0.887], ["O", 0.0062, 0.5174, 0.6565], ["Hf", 0.5947, 0.9002, 0.9322], ["Dy", 0.6624, 0.4829, 0.9345], ["Dy", 0.7403, 0.7621, 0.689], ["O", 0.9758, 0.9325, 0.9064], ["O", 0.9436, 0.1876, 0.7631], ["O", 0.5033, 0.501, 0.9623], ["O", 0.9845, 0.9981, 0.6541], ["O", 0.1815, 0.1549, 0.7644], ["Hf", 0.4989, 0.5814, 0.7563], ["O", 0.5002, 0.6894, 0.7064], ["O", 0.1808, 0.8027, 0.9085], ["O", 0.1586, 0.8403, 0.9635], ["Hf", 0.0324, 0.6964, 0.6829], ["Hf", 0.3211, 0.7418, 0.8802], ["Hf", 0.2986, 0.9387, 0.8146], ["O", 0.7369, 0.0195, 0.9007], ["O", 0.5149, 0.8661, 0.8439], ["O", 0.7986, 0.9284, 0.7264], ["O", 0.6819, 0.6198, 0.7301]]}, "structure_after_r2scan": {"lattice_angstrom": [[9.228, 5.328, 0.0], [-9.228, 5.328, 0.0], [0.0, 0.0, 44.363]], "sites_fractional": [["Si", 0.9989, 0.5027, 0.6185], ["Si", 0.1662, 0.8399, 0.6175], ["Si", 0.994, 0.0004, 0.6173], ["Si", 0.1664, 0.3344, 0.6164], ["Si", 0.3309, 0.6643, 0.6173], ["Si", 0.3292, 0.1706, 0.6183], ["Si", 0.5066, 0.5054, 0.6184], ["Si", 0.6608, 0.8364, 0.6192], ["Si", 0.4964, 0.0012, 0.6181], ["Si", 0.6625, 0.3324, 0.6185], ["Si", 0.8356, 0.6684, 0.6188], ["Si", 0.8243, 0.1665, 0.6183], ["C", 0.1652, 0.6694, 0.6044], ["C", 0.3327, 0.0044, 0.6042], ["C", 0.1626, 0.1665, 0.6031], ["C", 0.3353, 0.5008, 0.6034], ["C", 0.4956, 0.8341, 0.6039], ["C", 0.4984, 0.3352, 0.6042], ["C", 0.6704, 0.6729, 0.6047], ["C", 0.8279, 0.0016, 0.6043], ["C", 0.6613, 0.1666, 0.6034], ["C", 0.8312, 0.4999, 0.6046], ["C", 0.9983, 0.8349, 0.6034], ["C", 0.9967, 0.3343, 0.6046], ["Si", 0.1663, 0.6671, 0.5613], ["Si", 0.3334, 0.001, 0.5612], ["Si", 0.166, 0.1664, 0.5609], ["Si", 0.3342, 0.5001, 0.561], ["Si", 0.4994, 0.8336, 0.5612], ["Si", 0.4995, 0.3334, 0.5614], ["Si", 0.6678, 0.6682, 0.5616], ["Si", 0.832, 0.0001, 0.5614], ["Si", 0.6654, 0.1663, 0.5611], ["Si", 0.8328, 0.4998, 0.5615], ["Si", 0.9994, 0.8333, 0.5611], ["Si", 0.9989, 0.3333, 0.5614], ["C", 0.1667, 0.5, 0.5469], ["C", 0.3333, 0.8333, 0.5469], ["C", 0.1667, 1.0, 0.5469], ["C", 0.3333, 0.3333, 0.5469], ["C", 0.5, 0.6667, 0.5469], ["C", 0.5, 0.1667, 0.5469], ["C", 0.6667, 0.5, 0.5469], ["C", 0.8333, 0.8333, 0.5469], ["C", 0.6667, 1.0, 0.5469], ["C", 0.8333, 0.3333, 0.5469], ["C", 0.0, 0.6667, 0.5469], ["C", 0.0, 0.1667, 0.5469], ["Si", 0.1667, 0.5, 0.5042], ["Si", 0.3333, 0.8333, 0.5042], ["Si", 0.1667, 1.0, 0.5042], ["Si", 0.3333, 0.3333, 0.5042], ["Si", 0.5, 0.6667, 0.5042], ["Si", 0.5, 0.1667, 0.5042], ["Si", 0.6667, 0.5, 0.5042], ["Si", 0.8333, 0.8333, 0.5042], ["Si", 0.6667, 1.0, 0.5042], ["Si", 0.8333, 0.3333, 0.5042], ["Si", 0.0, 0.6667, 0.5042], ["Si", 0.0, 0.1667, 0.5042], ["C", 0.1667, 0.6667, 0.49], ["C", 0.3333, 0.0, 0.49], ["C", 0.1667, 0.1667, 0.49], ["C", 0.3333, 0.5, 0.49], ["C", 0.5, 0.8333, 0.49], ["C", 0.5, 0.3333, 0.49], ["C", 0.6667, 0.6667, 0.49], ["C", 0.8333, 0.0, 0.49], ["C", 0.6667, 0.1667, 0.49], ["C", 0.8333, 0.5, 0.49], ["C", 0.0, 0.8333, 0.49], ["C", 0.0, 0.3333, 0.49], ["Si", 0.1667, 0.6667, 0.4474], ["Si", 0.3333, 0.0, 0.4474], ["Si", 0.1667, 0.1667, 0.4474], ["Si", 0.3333, 0.5, 0.4474], ["Si", 0.5, 0.8333, 0.4474], ["Si", 0.5, 0.3333, 0.4474], ["Si", 0.6667, 0.6667, 0.4474], ["Si", 0.8333, 0.0, 0.4474], ["Si", 0.6667, 0.1667, 0.4474], ["Si", 0.8333, 0.5, 0.4474], ["Si", 0.0, 0.8333, 0.4474], ["Si", 0.0, 0.3333, 0.4474], ["C", 1.0, 0.5, 0.4334], ["C", 0.1667, 0.8333, 0.4334], ["C", 0.0, 0.0, 0.4334], ["C", 0.1667, 0.3333, 0.4334], ["C", 0.3333, 0.6667, 0.4334], ["C", 0.3333, 0.1667, 0.4334], ["C", 0.5, 0.5, 0.4334], ["C", 0.6667, 0.8333, 0.4334], ["C", 0.5, 1.0, 0.4334], ["C", 0.6667, 0.3333, 0.4334], ["C", 0.8333, 0.6667, 0.4334], ["C", 0.8333, 0.1667, 0.4334], ["Si", 1.0, 0.5, 0.3907], ["Si", 0.1667, 0.8333, 0.3907], ["Si", 0.0, 0.0, 0.3907], ["Si", 0.1667, 0.3333, 0.3907], ["Si", 0.3333, 0.6667, 0.3907], ["Si", 0.3333, 0.1667, 0.3907], ["Si", 0.5, 0.5, 0.3907], ["Si", 0.6667, 0.8333, 0.3907], ["Si", 0.5, 1.0, 0.3907], ["Si", 0.6667, 0.3333, 0.3907], ["Si", 0.8333, 0.6667, 0.3907], ["Si", 0.8333, 0.1667, 0.3907], ["C", 0.1667, 0.6667, 0.3765], ["C", 0.3333, 0.0, 0.3765], ["C", 0.1667, 0.1667, 0.3765], ["C", 0.3333, 0.5, 0.3765], ["C", 0.5, 0.8333, 0.3765], ["C", 0.5, 0.3333, 0.3765], ["C", 0.6667, 0.6667, 0.3765], ["C", 0.8333, 0.0, 0.3765], ["C", 0.6667, 0.1667, 0.3765], ["C", 0.8333, 0.5, 0.3765], ["C", 0.0, 0.8333, 0.3765], ["C", 0.0, 0.3333, 0.3765], ["H", 0.1667, 0.6667, 0.3524], ["H", 0.3333, 0.0, 0.3524], ["H", 0.1667, 0.1667, 0.3524], ["H", 0.3333, 0.5, 0.3524], ["H", 0.5, 0.8333, 0.3524], ["H", 0.5, 0.3333, 0.3524], ["H", 0.6667, 0.6667, 0.3524], ["H", 0.8333, 0.0, 0.3524], ["H", 0.6667, 0.1667, 0.3524], ["H", 0.8333, 0.5, 0.3524], ["H", 0.0, 0.8333, 0.3524], ["H", 0.0, 0.3333, 0.3524], ["Si", 0.003, 0.4969, 0.9985], ["Si", 0.1643, 0.8304, 0.001], ["Si", 0.0021, 0.9985, 0.9999], ["Si", 0.1663, 0.3271, 0.9999], ["Si", 0.3391, 0.6732, 0.9993], ["Si", 0.3342, 0.1623, 0.9991], ["Si", 0.5006, 0.4979, 0.9998], ["Si", 0.6709, 0.8308, 0.0008], ["Si", 0.5036, 0.9978, 0.0002], ["Si", 0.6723, 0.33, 0.9992], ["Si", 0.8348, 0.6638, 0.9998], ["Si", 0.8328, 0.161, 0.9992], ["C", 0.1683, 0.6654, 0.0133], ["C", 0.3347, 0.9966, 0.0136], ["C", 0.1695, 0.1642, 0.0143], ["C", 0.3332, 0.4996, 0.0127], ["C", 0.5049, 0.8339, 0.0147], ["C", 0.5023, 0.3306, 0.0127], ["C", 0.6679, 0.6628, 0.014], ["C", 0.8361, 0.9978, 0.0142], ["C", 0.6678, 0.1639, 0.014], ["C", 0.8365, 0.4984, 0.0136], ["C", 0.9991, 0.8309, 0.0142], ["C", 0.0008, 0.3296, 0.0133], ["Si", 0.1667, 0.6661, 0.0564], ["Si", 0.3337, 0.9995, 0.0566], ["Si", 0.1671, 0.1663, 0.0567], ["Si", 0.333, 0.5, 0.0562], ["Si", 0.5008, 0.8337, 0.0569], ["Si", 0.5004, 0.3327, 0.0561], ["Si", 0.6669, 0.6658, 0.0567], ["Si", 0.834, 0.9999, 0.0566], ["Si", 0.6668, 0.1661, 0.0566], ["Si", 0.8339, 0.4997, 0.0563], ["Si", 0.9993, 0.8327, 0.0568], ["Si", 0.9999, 0.3326, 0.0562], ["C", 0.1667, 0.5, 0.0708], ["C", 0.3333, 0.8333, 0.0708], ["C", 0.1667, 1.0, 0.0708], ["C", 0.3333, 0.3333, 0.0708], ["C", 0.5, 0.6667, 0.0708], ["C", 0.5, 0.1667, 0.0708], ["C", 0.6667, 0.5, 0.0708], ["C", 0.8333, 0.8333, 0.0708], ["C", 0.6667, 1.0, 0.0708], ["C", 0.8333, 0.3333, 0.0708], ["C", 0.0, 0.6667, 0.0708], ["C", 0.0, 0.1667, 0.0708], ["Si", 0.1667, 0.5, 0.1135], ["Si", 0.3333, 0.8333, 0.1135], ["Si", 0.1667, 1.0, 0.1135], ["Si", 0.3333, 0.3333, 0.1135], ["Si", 0.5, 0.6667, 0.1135], ["Si", 0.5, 0.1667, 0.1135], ["Si", 0.6667, 0.5, 0.1135], ["Si", 0.8333, 0.8333, 0.1135], ["Si", 0.6667, 1.0, 0.1135], ["Si", 0.8333, 0.3333, 0.1135], ["Si", 0.0, 0.6667, 0.1135], ["Si", 0.0, 0.1667, 0.1135], ["C", 0.1667, 0.6667, 0.1277], ["C", 0.3333, 0.0, 0.1277], ["C", 0.1667, 0.1667, 0.1277], ["C", 0.3333, 0.5, 0.1277], ["C", 0.5, 0.8333, 0.1277], ["C", 0.5, 0.3333, 0.1277], ["C", 0.6667, 0.6667, 0.1277], ["C", 0.8333, 0.0, 0.1277], ["C", 0.6667, 0.1667, 0.1277], ["C", 0.8333, 0.5, 0.1277], ["C", 0.0, 0.8333, 0.1277], ["C", 0.0, 0.3333, 0.1277], ["Si", 0.1667, 0.6667, 0.1703], ["Si", 0.3333, 0.0, 0.1703], ["Si", 0.1667, 0.1667, 0.1703], ["Si", 0.3333, 0.5, 0.1703], ["Si", 0.5, 0.8333, 0.1703], ["Si", 0.5, 0.3333, 0.1703], ["Si", 0.6667, 0.6667, 0.1703], ["Si", 0.8333, 0.0, 0.1703], ["Si", 0.6667, 0.1667, 0.1703], ["Si", 0.8333, 0.5, 0.1703], ["Si", 0.0, 0.8333, 0.1703], ["Si", 0.0, 0.3333, 0.1703], ["C", 1.0, 0.5, 0.1843], ["C", 0.1667, 0.8333, 0.1843], ["C", 0.0, 0.0, 0.1843], ["C", 0.1667, 0.3333, 0.1843], ["C", 0.3333, 0.6667, 0.1843], ["C", 0.3333, 0.1667, 0.1843], ["C", 0.5, 0.5, 0.1843], ["C", 0.6667, 0.8333, 0.1843], ["C", 0.5, 1.0, 0.1843], ["C", 0.6667, 0.3333, 0.1843], ["C", 0.8333, 0.6667, 0.1843], ["C", 0.8333, 0.1667, 0.1843], ["Si", 1.0, 0.5, 0.227], ["Si", 0.1667, 0.8333, 0.227], ["Si", 0.0, 0.0, 0.227], ["Si", 0.1667, 0.3333, 0.227], ["Si", 0.3333, 0.6667, 0.227], ["Si", 0.3333, 0.1667, 0.227], ["Si", 0.5, 0.5, 0.227], ["Si", 0.6667, 0.8333, 0.227], ["Si", 0.5, 1.0, 0.227], ["Si", 0.6667, 0.3333, 0.227], ["Si", 0.8333, 0.6667, 0.227], ["Si", 0.8333, 0.1667, 0.227], ["C", 0.1667, 0.6667, 0.2412], ["C", 0.3333, 0.0, 0.2412], ["C", 0.1667, 0.1667, 0.2412], ["C", 0.3333, 0.5, 0.2412], ["C", 0.5, 0.8333, 0.2412], ["C", 0.5, 0.3333, 0.2412], ["C", 0.6667, 0.6667, 0.2412], ["C", 0.8333, 0.0, 0.2412], ["C", 0.6667, 0.1667, 0.2412], ["C", 0.8333, 0.5, 0.2412], ["C", 0.0, 0.8333, 0.2412], ["C", 0.0, 0.3333, 0.2412], ["H", 0.1667, 0.6667, 0.2654], ["H", 0.3333, 0.0, 0.2654], ["H", 0.1667, 0.1667, 0.2654], ["H", 0.3333, 0.5, 0.2654], ["H", 0.5, 0.8333, 0.2654], ["H", 0.5, 0.3333, 0.2654], ["H", 0.6667, 0.6667, 0.2654], ["H", 0.8333, 0.0, 0.2654], ["H", 0.6667, 0.1667, 0.2654], ["H", 0.8333, 0.5, 0.2654], ["H", 0.0, 0.8333, 0.2654], ["H", 0.0, 0.3333, 0.2654], ["O", 0.5461, 0.6613, 0.802], ["O", 0.5644, 0.4187, 0.7731], ["Dy", 0.881, 0.2577, 0.8031], ["Hf", 0.1708, 0.6274, 0.7443], ["O", 0.2148, 0.7352, 0.8421], ["Dy", 0.4061, 0.2318, 0.8791], ["O", 0.1704, 0.3143, 0.9623], ["Hf", 0.1477, 0.3101, 0.7489], ["O", 0.2537, 0.0655, 0.9097], ["O", 0.4294, 0.3351, 0.8341], ["O", 0.7602, 0.3516, 0.7802], ["Hf", 0.7396, 0.0507, 0.7408], ["O", 0.1282, 0.9419, 0.815], ["O", 0.8057, 0.1709, 0.6552], ["O", 0.2826, 0.3297, 0.9033], ["O", 0.3209, 0.5433, 0.8553], ["O", 0.4957, 0.9983, 0.6562], ["O", 0.5948, 0.2859, 0.7215], ["O", 0.6426, 0.8376, 0.6562], ["Hf", 0.5824, 0.3067, 0.8083], ["O", 0.0956, 0.1392, 0.859], ["O", 0.8367, 0.6621, 0.962], ["O", 0.0766, 0.4512, 0.7729], ["O", 0.0972, 0.1781, 0.7073], ["O", 0.8234, 0.1524, 0.9628], ["Dy", 0.9952, 0.3147, 0.6825], ["O", 0.6355, 0.2527, 0.8973], ["Dy", 0.9754, 0.9233, 0.7516], ["Dy", 0.2657, 0.5734, 0.807], ["Hf", 0.7732, 0.4213, 0.8708], ["O", 0.8046, 0.0662, 0.8406], ["O", 0.3251, 0.1449, 0.9619], ["O", 0.8535, 0.6703, 0.6565], ["Dy", 0.5494, 0.585, 0.8531], ["O", 0.0058, 0.4922, 0.9618], ["O", 0.8088, 0.2249, 0.7134], ["O", 0.4471, 0.9268, 0.9039], ["Hf", 0.1497, 0.0472, 0.6837], ["Hf", 0.6773, 0.8819, 0.8141], ["O", 0.1633, 0.4551, 0.716], ["O", 0.1702, 0.3393, 0.6532], ["O", 0.2978, 0.0609, 0.7147], ["Hf", 0.1202, 0.3527, 0.8731], ["O", 0.2344, 0.7662, 0.781], ["Dy", 0.6137, 0.0632, 0.8664], ["Dy", 0.8836, 0.3186, 0.9307], ["O", 0.4172, 0.0689, 0.8472], ["O", 0.4214, 0.1268, 0.7866], ["Hf", 0.3244, 0.9617, 0.9351], ["O", 0.3326, 0.6549, 0.6543], ["Dy", 0.9044, 0.7458, 0.8166], ["Hf", 0.994, 0.7487, 0.9275], ["Hf", 0.4001, 0.2075, 0.7444], ["O", 0.999, 0.842, 0.7049], ["Hf", 0.7738, 0.4946, 0.7477], ["Hf", 0.8937, 0.9959, 0.8764], ["Dy", 0.2062, 0.1982, 0.8136], ["O", 0.6675, 0.0195, 0.784], ["Hf", 0.4416, 0.8125, 0.6854], ["O", 0.561, 0.9863, 0.7134], ["Dy", 0.3252, 0.5133, 0.9353], ["O", 0.0141, 0.0025, 0.9631], ["O", 0.9265, 0.3629, 0.8768], ["O", 0.0932, 0.3432, 0.8269], ["O", 0.6725, 0.8275, 0.9641], ["O", 0.3705, 0.3775, 0.7299], ["O", 0.5278, 0.5195, 0.6549], ["O", 0.9995, 0.1907, 0.908], ["O", 0.2375, 0.7438, 0.7042], ["O", 0.707, 0.2628, 0.8366], ["O", 0.3579, 0.6963, 0.9626], ["Dy", 0.3525, 0.4617, 0.6845], ["O", 0.6863, 0.3301, 0.9621], ["O", 0.6565, 0.3198, 0.6553], ["O", 0.8662, 0.5583, 0.9078], ["O", 0.358, 0.6381, 0.7572], ["O", 0.7688, 0.8032, 0.8506], ["O", 0.9039, 0.6798, 0.7706], ["O", 0.1796, 0.5281, 0.9022], ["O", 0.1642, 0.8517, 0.6548], ["O", 0.7386, 0.5231, 0.8344], ["O", 0.9555, 0.5557, 0.7208], ["O", 0.4992, 0.9892, 0.9621], ["O", 0.2983, 0.4001, 0.7841], ["Hf", 0.1393, 0.1474, 0.9321], ["Hf", 0.6333, 0.1783, 0.6866], ["O", 0.8472, 0.8857, 0.7927], ["O", 0.3129, 0.1707, 0.6552], ["O", 0.4838, 0.699, 0.9058], ["O", 0.5901, 0.4616, 0.8873], ["O", 0.0055, 0.5111, 0.6564], ["Hf", 0.5809, 0.8776, 0.9322], ["Dy", 0.6553, 0.4755, 0.9351], ["Dy", 0.7316, 0.745, 0.6886], ["O", 0.9579, 0.889, 0.9051], ["O", 0.9418, 0.1639, 0.763], ["O", 0.4997, 0.4979, 0.9624], ["O", 0.9871, 0.9958, 0.654], ["O", 0.1802, 0.1348, 0.7639], ["Hf", 0.4971, 0.5627, 0.7574], ["O", 0.4966, 0.6786, 0.7054], ["O", 0.1793, 0.7806, 0.9087], ["O", 0.1552, 0.8335, 0.9633], ["Hf", 0.0318, 0.6881, 0.6831], ["Hf", 0.3115, 0.719, 0.8801], ["Hf", 0.2952, 0.9165, 0.8148], ["O", 0.7271, 0.9907, 0.9008], ["O", 0.5065, 0.8428, 0.8439], ["O", 0.7916, 0.9122, 0.726], ["O", 0.6768, 0.6029, 0.7303]]}, "definitions": "The barrier for holes is the channel's valence edge less the insulator's, and that for electrons is the insulator's conduction edge less the channel's. By our own rule, the glass's valence edge passes over one filled level for every 20 anions, which in oxides usually puts it 0.2 to 0.7 eV under the highest, and with nitrogen can put it further. Its conduction edge passes over up to as many empty levels that are spread over fewer than ten atoms.", "run_times": ["r²SCAN and HSE06 on the channel's crystal in our DFT code (8 atoms): 8 s on 16 vCPUs (Intel Xeon).", "melt, quench and vibrations of the glass with PET-MAD, 6 runs (98 atoms): 1,122 to 1,716 s each on 4 vCPUs (AMD EPYC, Intel Xeon).", "r²SCAN relaxation of the glass in our DFT code, 6 runs (98 atoms): 154 to 980 s each on 16 vCPUs (Intel Xeon).", "levels of the glass in our DFT code, once with HSE06 and twice with dielectric-dependent PBE0, 6 runs (98 atoms): 552 to 816 s each on 16 vCPUs (AMD EPYC, Intel Xeon).", "melt and quench of the insulator on the channel with PET-MAD, 10 runs (278 atoms): 768 to 1,799 s each on 16 vCPUs (AMD EPYC, Intel Xeon).", "r²SCAN relaxation of the stack in our DFT code, 10 runs (374 atoms): 291 to 615 s each on 16 vCPUs (AMD EPYC, Intel Xeon)."]}